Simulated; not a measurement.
{"material": "amorphous Dy₀.₆Hf₀.₄O₁.₇ on GaN", "family": "amorphous insulators on GaN and silicon carbide", "design": {"channel": "GaN", "host": "Dy", "guest": "Hf", "share": 0.4, "nitrogen": 0}, "what": "one periodic stack of amorphous Dy₀.₆Hf₀.₄O₁.₇ and GaN(0001), with two interfaces", "formula": "Dy24Ga120Hf16H18N120O77", "method": "Quenched from the melt with the learned potential PET-MAD, and partly relaxed in r²SCAN (our DFT code) with the channel's inner planes held. The barriers use this stack's line-up, HSE06 edges for the channel, and dielectric-dependent PBE0 edges for the vibrating glass. The channel is two mirrored halves, whose backs are capped with hydrogen and face each other across a gap.", "check_against_measurements": {"summary": "Barriers for holes were compared with 18 photoemission values from three groups, mostly of simple oxides on GaN. A change of insulator within one group's values was 0.63 eV off, against 1.03 eV for predicting no change, but among the metal oxides alone it was hardly better than predicting no change. Barriers for electrons failed the same check (1.6 eV off, no better than no change), and oxynitrides, the interface's own dipole and the other properties are unchecked.", "properties": {"barrier for holes": {"bar": "missed, with an error in a change of 0.63 eV, where 0.5 was allowed and predicting no change gives 1.03", "least_change_taken_as_resolved": "0.65 eV"}}, "failed": {"barrier for electrons": "an error in a change of 1.63 eV, against a bar of 0.50 and 1.60 for predicting no change"}}, "known_limit": "Against 12 measured cases on GaN and SiC, ten of this method's conduction edges were within about 0.8 eV, as often high as low. MgO's was about 3 eV too low, and that of an oxide of Al and Ti 1.5 eV too high. So a change in the barrier for electrons between insulators was no better than predicting none. Where our DFT code holds a lanthanide's 4f shell in the core, it uses pslibrary's PAW files with an added f projector. That projector was set by agreement with VASP, so a repeat in VASP isn't wholly independent.", "caveats": ["The learned potential treated Dy as Y. DFT has Dy with its 4f shell in the core, so the edges leave out any 4f levels.", "By our own rule, a cell is partly crystallised if its cations' strongest Bragg peak is over half a perfect crystal's. Glassy ones have 0.15 to 0.4 of it, and some lie between.", "The hybrid's gaps of these glasses can miss those of real films by about 2 eV either way. Silica's is 9.9 eV against a measured 8.9 (Afanas'ev and Stesmans, 2000), and MgO's barriers on GaN are 2.3 eV for holes and 0.1 for electrons, against a measured 1.2 and 2.8 (Supardan and colleagues, 2019)."], "quench_ps": 13.8, "partly_crystallised": false, "strongest_bragg_peak_of_the_cations": 0.285, "barriers_ev": {"electrons": 1.452, "holes": 1.455}, "r2scan_gap_at_one_k_point_ev": 2.318, "largest_force_left_ev_angstrom": 0.044, "structure_from_learned_potential": {"lattice_angstrom": [[9.567, 5.524, 0.0], [-9.567, 5.524, 0.0], [0.0, 0.0, 45.469]], "sites_fractional": [["Ga", 0.9974, 0.4968, 0.6174], ["Ga", 0.1688, 0.8371, 0.6172], ["Ga", 0.0036, 0.0054, 0.6185], ["Ga", 0.1704, 0.3399, 0.6171], ["Ga", 0.3377, 0.6673, 0.6181], ["Ga", 0.3364, 0.1677, 0.6174], ["Ga", 0.5008, 0.5004, 0.6176], ["Ga", 0.6714, 0.8325, 0.6145], ["Ga", 0.5016, 0.9975, 0.6129], ["Ga", 0.6665, 0.3369, 0.6176], ["Ga", 0.8403, 0.6705, 0.6186], ["Ga", 0.8288, 0.1612, 0.6174], ["N", 0.1674, 0.6673, 0.6045], ["N", 0.3332, 0.0005, 0.6021], ["N", 0.1704, 0.1707, 0.6038], ["N", 0.3368, 0.5024, 0.6027], ["N", 0.5023, 0.829, 0.6014], ["N", 0.4999, 0.3346, 0.6032], ["N", 0.6703, 0.6632, 0.603], ["N", 0.8381, 0.0016, 0.6024], ["N", 0.6671, 0.1699, 0.6025], ["N", 0.8351, 0.5029, 0.6033], ["N", 0.0035, 0.8386, 0.6038], ["N", 0.9982, 0.3306, 0.6036], ["Ga", 0.1669, 0.6668, 0.5607], ["Ga", 0.3325, 0.0001, 0.5595], ["Ga", 0.1672, 0.1671, 0.5606], ["Ga", 0.3341, 0.5004, 0.5601], ["Ga", 0.4998, 0.8316, 0.5591], ["Ga", 0.5, 0.3335, 0.5603], ["Ga", 0.6671, 0.6654, 0.5601], ["Ga", 0.8348, 0.0008, 0.5598], ["Ga", 0.6674, 0.168, 0.5597], ["Ga", 0.8336, 0.5008, 0.5604], ["Ga", 0.0001, 0.834, 0.5605], ["Ga", 0.9996, 0.3327, 0.5604], ["N", 0.0, 0.5, 0.5459], ["N", 0.1667, 0.8333, 0.5459], ["N", 0.0, 0.0, 0.5459], ["N", 0.1667, 0.3333, 0.5459], ["N", 0.3333, 0.6667, 0.5459], ["N", 0.3333, 0.1667, 0.5459], ["N", 0.5, 0.5, 0.5459], ["N", 0.6667, 0.8333, 0.5459], ["N", 0.5, 0.0, 0.5459], ["N", 0.6667, 0.3333, 0.5459], ["N", 0.8333, 0.6667, 0.5459], ["N", 0.8333, 0.1667, 0.5459], ["Ga", 0.0, 0.5, 0.5028], ["Ga", 0.1667, 0.8333, 0.5028], ["Ga", 0.0, 0.0, 0.5028], ["Ga", 0.1667, 0.3333, 0.5028], ["Ga", 0.3333, 0.6667, 0.5028], ["Ga", 0.3333, 0.1667, 0.5028], ["Ga", 0.5, 0.5, 0.5028], ["Ga", 0.6667, 0.8333, 0.5028], ["Ga", 0.5, 0.0, 0.5028], ["Ga", 0.6667, 0.3333, 0.5028], ["Ga", 0.8333, 0.6667, 0.5028], ["Ga", 0.8333, 0.1667, 0.5028], ["N", 0.1667, 0.6667, 0.4888], ["N", 0.3333, 1.0, 0.4888], ["N", 0.1667, 0.1667, 0.4888], ["N", 0.3333, 0.5, 0.4888], ["N", 0.5, 0.8333, 0.4888], ["N", 0.5, 0.3333, 0.4888], ["N", 0.6667, 0.6667, 0.4888], ["N", 0.8333, 1.0, 0.4888], ["N", 0.6667, 0.1667, 0.4888], ["N", 0.8333, 0.5, 0.4888], ["N", 0.0, 0.8333, 0.4888], ["N", 1.0, 0.3333, 0.4888], ["Ga", 0.1667, 0.6667, 0.4457], ["Ga", 0.3333, 1.0, 0.4457], ["Ga", 0.1667, 0.1667, 0.4457], ["Ga", 0.3333, 0.5, 0.4457], ["Ga", 0.5, 0.8333, 0.4457], ["Ga", 0.5, 0.3333, 0.4457], ["Ga", 0.6667, 0.6667, 0.4457], ["Ga", 0.8333, 1.0, 0.4457], ["Ga", 0.6667, 0.1667, 0.4457], ["Ga", 0.8333, 0.5, 0.4457], ["Ga", 0.0, 0.8333, 0.4457], ["Ga", 1.0, 0.3333, 0.4457], ["N", 0.0, 0.5, 0.4316], ["N", 0.1667, 0.8333, 0.4316], ["N", 0.0, 0.0, 0.4316], ["N", 0.1667, 0.3333, 0.4316], ["N", 0.3333, 0.6667, 0.4316], ["N", 0.3333, 0.1667, 0.4316], ["N", 0.5, 0.5, 0.4316], ["N", 0.6667, 0.8333, 0.4316], ["N", 0.5, 0.0, 0.4316], ["N", 0.6667, 0.3333, 0.4316], ["N", 0.8333, 0.6667, 0.4316], ["N", 0.8333, 0.1667, 0.4316], ["Ga", 0.0, 0.5, 0.3886], ["Ga", 0.1667, 0.8333, 0.3886], ["Ga", 0.0, 0.0, 0.3886], ["Ga", 0.1667, 0.3333, 0.3886], ["Ga", 0.3333, 0.6667, 0.3886], ["Ga", 0.3333, 0.1667, 0.3886], ["Ga", 0.5, 0.5, 0.3886], ["Ga", 0.6667, 0.8333, 0.3886], ["Ga", 0.5, 0.0, 0.3886], ["Ga", 0.6667, 0.3333, 0.3886], ["Ga", 0.8333, 0.6667, 0.3886], ["Ga", 0.8333, 0.1667, 0.3886], ["N", 0.1667, 0.6667, 0.3745], ["N", 0.3333, 1.0, 0.3745], ["N", 0.1667, 0.1667, 0.3745], ["N", 0.3333, 0.5, 0.3745], ["N", 0.5, 0.8333, 0.3745], ["N", 0.5, 0.3333, 0.3745], ["N", 0.6667, 0.6667, 0.3745], ["N", 0.8333, 1.0, 0.3745], ["N", 0.6667, 0.1667, 0.3745], ["N", 0.8333, 0.5, 0.3745], ["N", 0.0, 0.8333, 0.3745], ["N", 1.0, 0.3333, 0.3745], ["H", 0.3333, 1.0, 0.3521], ["H", 0.1667, 0.1667, 0.3521], ["H", 0.3333, 0.5, 0.3521], ["H", 0.5, 0.8333, 0.3521], ["H", 0.6667, 0.6667, 0.3521], ["H", 0.6667, 0.1667, 0.3521], ["H", 0.8333, 0.5, 0.3521], ["H", 0.0, 0.8333, 0.3521], ["H", 1.0, 0.3333, 0.3521], ["Ga", 0.9981, 0.497, 0.0012], ["Ga", 0.1669, 0.8306, 0.9991], ["Ga", 0.9962, 0.9958, 0.999], ["Ga", 0.1635, 0.3262, 0.999], ["Ga", 0.3334, 0.6666, 0.9999], ["Ga", 0.3236, 0.1573, 0.0002], ["Ga", 0.5049, 0.4976, 0.001], ["Ga", 0.6646, 0.8276, 0.0007], ["Ga", 0.4996, 0.004, 0.9996], ["Ga", 0.6679, 0.3328, 0.0008], ["Ga", 0.8363, 0.6671, 0.0024], ["Ga", 0.8302, 0.1617, 0.0011], ["N", 0.1655, 0.6629, 0.0141], ["N", 0.3306, 0.9961, 0.0145], ["N", 0.1612, 0.162, 0.0144], ["N", 0.3331, 0.4964, 0.0126], ["N", 0.5004, 0.8348, 0.0133], ["N", 0.4959, 0.3257, 0.0133], ["N", 0.6672, 0.6644, 0.0155], ["N", 0.8309, 0.9962, 0.0141], ["N", 0.6669, 0.166, 0.0146], ["N", 0.8324, 0.4981, 0.0153], ["N", 0.0035, 0.8354, 0.0142], ["N", 0.999, 0.3292, 0.0136], ["Ga", 0.1667, 0.6667, 0.057], ["Ga", 0.3328, 0.9993, 0.0571], ["Ga", 0.1659, 0.1661, 0.057], ["Ga", 0.3331, 0.4994, 0.0565], ["Ga", 0.5001, 0.8339, 0.0567], ["Ga", 0.4993, 0.3319, 0.0569], ["Ga", 0.6669, 0.6667, 0.0579], ["Ga", 0.8336, 0.9995, 0.0571], ["Ga", 0.6664, 0.1662, 0.0573], ["Ga", 0.8332, 0.4996, 0.0577], ["Ga", 0.0015, 0.8346, 0.0571], ["Ga", 0.0003, 0.3328, 0.057], ["N", 0.0, 0.5, 0.0712], ["N", 0.1667, 0.8333, 0.0712], ["N", 0.0, 0.0, 0.0712], ["N", 0.1667, 0.3333, 0.0712], ["N", 0.3333, 0.6667, 0.0712], ["N", 0.3333, 0.1667, 0.0712], ["N", 0.5, 0.5, 0.0712], ["N", 0.6667, 0.8333, 0.0712], ["N", 0.5, 0.0, 0.0712], ["N", 0.6667, 0.3333, 0.0712], ["N", 0.8333, 0.6667, 0.0712], ["N", 0.8333, 0.1667, 0.0712], ["Ga", 0.0, 0.5, 0.1142], ["Ga", 0.1667, 0.8333, 0.1142], ["Ga", 0.0, 0.0, 0.1142], ["Ga", 0.1667, 0.3333, 0.1142], ["Ga", 0.3333, 0.6667, 0.1142], ["Ga", 0.3333, 0.1667, 0.1142], ["Ga", 0.5, 0.5, 0.1142], ["Ga", 0.6667, 0.8333, 0.1142], ["Ga", 0.5, 0.0, 0.1142], ["Ga", 0.6667, 0.3333, 0.1142], ["Ga", 0.8333, 0.6667, 0.1142], ["Ga", 0.8333, 0.1667, 0.1142], ["N", 0.1667, 0.6667, 0.1283], ["N", 0.3333, 1.0, 0.1283], ["N", 0.1667, 0.1667, 0.1283], ["N", 0.3333, 0.5, 0.1283], ["N", 0.5, 0.8333, 0.1283], ["N", 0.5, 0.3333, 0.1283], ["N", 0.6667, 0.6667, 0.1283], ["N", 0.8333, 1.0, 0.1283], ["N", 0.6667, 0.1667, 0.1283], ["N", 0.8333, 0.5, 0.1283], ["N", 0.0, 0.8333, 0.1283], ["N", 1.0, 0.3333, 0.1283], ["Ga", 0.1667, 0.6667, 0.1714], ["Ga", 0.3333, 1.0, 0.1714], ["Ga", 0.1667, 0.1667, 0.1714], ["Ga", 0.3333, 0.5, 0.1714], ["Ga", 0.5, 0.8333, 0.1714], ["Ga", 0.5, 0.3333, 0.1714], ["Ga", 0.6667, 0.6667, 0.1714], ["Ga", 0.8333, 1.0, 0.1714], ["Ga", 0.6667, 0.1667, 0.1714], ["Ga", 0.8333, 0.5, 0.1714], ["Ga", 0.0, 0.8333, 0.1714], ["Ga", 1.0, 0.3333, 0.1714], ["N", 0.0, 0.5, 0.1854], ["N", 0.1667, 0.8333, 0.1854], ["N", 0.0, 0.0, 0.1854], ["N", 0.1667, 0.3333, 0.1854], ["N", 0.3333, 0.6667, 0.1854], ["N", 0.3333, 0.1667, 0.1854], ["N", 0.5, 0.5, 0.1854], ["N", 0.6667, 0.8333, 0.1854], ["N", 0.5, 0.0, 0.1854], ["N", 0.6667, 0.3333, 0.1854], ["N", 0.8333, 0.6667, 0.1854], ["N", 0.8333, 0.1667, 0.1854], ["Ga", 0.0, 0.5, 0.2285], ["Ga", 0.1667, 0.8333, 0.2285], ["Ga", 0.0, 0.0, 0.2285], ["Ga", 0.1667, 0.3333, 0.2285], ["Ga", 0.3333, 0.6667, 0.2285], ["Ga", 0.3333, 0.1667, 0.2285], ["Ga", 0.5, 0.5, 0.2285], ["Ga", 0.6667, 0.8333, 0.2285], ["Ga", 0.5, 0.0, 0.2285], ["Ga", 0.6667, 0.3333, 0.2285], ["Ga", 0.8333, 0.6667, 0.2285], ["Ga", 0.8333, 0.1667, 0.2285], ["N", 0.1667, 0.6667, 0.2426], ["N", 0.3333, 1.0, 0.2426], ["N", 0.1667, 0.1667, 0.2426], ["N", 0.3333, 0.5, 0.2426], ["N", 0.5, 0.8333, 0.2426], ["N", 0.5, 0.3333, 0.2426], ["N", 0.6667, 0.6667, 0.2426], ["N", 0.8333, 1.0, 0.2426], ["N", 0.6667, 0.1667, 0.2426], ["N", 0.8333, 0.5, 0.2426], ["N", 0.0, 0.8333, 0.2426], ["N", 1.0, 0.3333, 0.2426], ["H", 0.3333, 1.0, 0.265], ["H", 0.1667, 0.1667, 0.265], ["H", 0.3333, 0.5, 0.265], ["H", 0.5, 0.8333, 0.265], ["H", 0.6667, 0.6667, 0.265], ["H", 0.6667, 0.1667, 0.265], ["H", 0.8333, 0.5, 0.265], ["H", 0.0, 0.8333, 0.265], ["H", 1.0, 0.3333, 0.265], ["O", 0.1763, 0.8487, 0.6594], ["Hf", 0.6875, 0.6785, 0.6806], ["O", 0.5387, 0.6043, 0.9049], ["O", 0.1264, 0.0192, 0.8941], ["O", 0.6733, 0.6389, 0.7797], ["O", 0.5442, 0.7918, 0.7905], ["O", 0.2845, 0.3037, 0.7061], ["O", 0.2526, 0.015, 0.7134], ["O", 0.7003, 0.9988, 0.7298], ["O", 0.1709, 0.811, 0.959], ["O", 0.4168, 0.989, 0.7672], ["O", 0.7941, 0.8319, 0.9071], ["O", 0.398, 0.5565, 0.7526], ["Dy", 0.9965, 0.6532, 0.9322], ["O", 0.3561, 0.2936, 0.798], ["Hf", 0.6313, 0.7838, 0.8751], ["O", 0.0066, 0.4557, 0.7822], ["O", 0.1414, 0.5234, 0.7234], ["Dy", 0.263, 0.1734, 0.7472], ["O", 0.6964, 0.2501, 0.845], ["O", 0.5609, 0.8866, 0.8485], ["Hf", 0.1478, 0.1445, 0.9316], ["O", 0.7893, 0.5781, 0.9083], ["O", 0.5994, 0.5237, 0.7122], ["Dy", 0.5053, 0.3211, 0.69], ["Hf", 0.1641, 0.2549, 0.8123], ["Dy", 0.0159, 0.8778, 0.6938], ["O", 0.9326, 0.1919, 0.8262], ["O", 0.9839, 0.4867, 0.6583], ["O", 0.946, 0.477, 0.8382], ["O", 0.859, 0.701, 0.6596], ["Dy", 0.7651, 0.4317, 0.8733], ["Dy", 0.5049, 0.2307, 0.8193], ["O", 0.12, 0.2645, 0.7658], ["Dy", 0.9638, 0.8546, 0.7928], ["O", 0.8115, 0.7934, 0.714], ["O", 0.1491, 0.9502, 0.7667], ["Hf", 0.9831, 0.547, 0.744], ["O", 0.3925, 0.0241, 0.8397], ["Dy", 0.3633, 0.5275, 0.6924], ["O", 0.8147, 0.1519, 0.9589], ["Hf", 0.3995, 0.4254, 0.875], ["O", 0.8042, 0.4131, 0.7262], ["Dy", 0.3466, 0.4979, 0.9385], ["O", 0.0601, 0.7208, 0.7187], ["O", 0.9556, 0.2395, 0.7071], ["Hf", 0.829, 0.2911, 0.8087], ["Dy", 0.4793, 0.1992, 0.933], ["O", 0.3492, 0.3035, 0.9129], ["Hf", 0.9042, 0.1095, 0.7433], ["O", 0.215, 0.2904, 0.8551], ["Dy", 0.2063, 0.9031, 0.8672], ["O", 0.0451, 0.0663, 0.7212], ["O", 0.6317, 0.0846, 0.8026], ["Dy", 0.6169, 0.1488, 0.7506], ["O", 0.6295, 0.9365, 0.9054], ["O", 0.7962, 0.1349, 0.6572], ["O", 0.9837, 0.0092, 0.9579], ["O", 0.9452, 0.4481, 0.9027], ["Dy", 0.1584, 0.658, 0.6805], ["O", 0.1711, 0.7318, 0.8985], ["O", 0.5078, 0.5068, 0.6592], ["O", 0.6857, 0.3389, 0.788], ["Hf", 0.0916, 0.2025, 0.6854], ["Dy", 0.5732, 0.0632, 0.8737], ["O", 0.8428, 0.9444, 0.7726], ["Dy", 0.4793, 0.5731, 0.8028], ["O", 0.3565, 0.1576, 0.658], ["O", 0.2321, 0.7121, 0.8374], ["O", 0.3455, 0.6728, 0.9592], ["O", 0.2143, 0.7042, 0.7739], ["Dy", 0.3541, 0.8473, 0.9339], ["O", 0.2447, 0.4743, 0.8068], ["Hf", 0.0652, 0.6365, 0.8103], ["O", 0.2876, 0.133, 0.9598], ["Dy", 0.6358, 0.7709, 0.7463], ["O", 0.5072, 0.6072, 0.8496], ["O", 0.1818, 0.3598, 0.6576], ["O", 0.6857, 0.819, 0.9602], ["O", 0.0265, 0.0324, 0.6596], ["Hf", 0.2032, 0.4794, 0.7637], ["Dy", 0.6687, 0.4758, 0.754], ["Hf", 0.8025, 0.9859, 0.9333], ["O", 0.8005, 0.8796, 0.8485], ["O", 0.5328, 0.5106, 0.9605], ["Dy", 0.995, 0.0643, 0.8656], ["O", 0.0773, 0.0513, 0.8207], ["Dy", 0.8163, 0.3114, 0.6819], ["O", 0.9335, 0.645, 0.7751], ["Hf", 0.2486, 0.866, 0.7439], ["O", 0.5661, 0.134, 0.6994], ["O", 0.9689, 0.1386, 0.9094], ["Hf", 0.3688, 0.0013, 0.6796], ["Hf", 0.6988, 0.6553, 0.935], ["O", 0.6744, 0.2494, 0.9054], ["O", 0.9741, 0.4804, 0.9606], ["O", 0.1694, 0.3123, 0.9579], ["Dy", 0.6229, 0.9454, 0.6831], ["O", 0.6699, 0.3533, 0.6579], ["O", 0.4879, 0.0284, 0.9598], ["Hf", 0.8273, 0.3166, 0.9371], ["O", 0.5448, 0.731, 0.7019], ["O", 0.4932, 0.2694, 0.741], ["Dy", 0.4147, 0.8729, 0.8085], ["O", 0.2746, 0.5026, 0.8942], ["O", 0.8523, 0.6778, 0.9624], ["Dy", 0.132, 0.5437, 0.8733], ["O", 0.0313, 0.7769, 0.8306], ["O", 0.8353, 0.2091, 0.7679], ["O", 0.6878, 0.8291, 0.6544], ["O", 0.536, 0.3683, 0.8581], ["O", 0.3238, 0.6479, 0.6585], ["O", 0.4791, 0.9555, 0.6519], ["Dy", 0.738, 0.9698, 0.8117], ["O", 0.6782, 0.33, 0.9599], ["O", 0.3939, 0.0162, 0.9013], ["O", 0.3462, 0.8403, 0.7073]]}, "structure_after_r2scan": {"lattice_angstrom": [[9.567, 5.524, 0.0], [-9.567, 5.524, 0.0], [0.0, 0.0, 45.469]], "sites_fractional": [["Ga", 0.9974, 0.4976, 0.6176], ["Ga", 0.1686, 0.8378, 0.6173], ["Ga", 0.0039, 0.0064, 0.6182], ["Ga", 0.17, 0.3401, 0.6171], ["Ga", 0.3373, 0.668, 0.6183], ["Ga", 0.3367, 0.1686, 0.6172], ["Ga", 0.5005, 0.5015, 0.6176], ["Ga", 0.6716, 0.8339, 0.6147], ["Ga", 0.5012, 0.9982, 0.613], ["Ga", 0.6667, 0.3384, 0.6177], ["Ga", 0.8398, 0.6715, 0.6188], ["Ga", 0.8289, 0.1625, 0.6174], ["N", 0.1674, 0.6682, 0.6045], ["N", 0.3331, 0.0011, 0.6021], ["N", 0.1708, 0.1716, 0.6037], ["N", 0.3365, 0.5033, 0.6028], ["N", 0.5023, 0.8299, 0.6016], ["N", 0.5002, 0.3359, 0.6031], ["N", 0.6703, 0.6646, 0.6031], ["N", 0.8381, 0.0027, 0.6025], ["N", 0.6668, 0.1707, 0.6026], ["N", 0.8353, 0.5043, 0.6034], ["N", 0.0032, 0.8392, 0.6038], ["N", 0.9982, 0.3317, 0.6035], ["Ga", 0.1669, 0.6669, 0.5608], ["Ga", 0.3325, 0.0002, 0.5596], ["Ga", 0.1672, 0.1674, 0.5606], ["Ga", 0.3341, 0.5006, 0.5602], ["Ga", 0.4998, 0.8317, 0.5593], ["Ga", 0.5001, 0.3338, 0.5603], ["Ga", 0.6672, 0.6656, 0.5603], ["Ga", 0.8347, 0.001, 0.5599], ["Ga", 0.6675, 0.1682, 0.5599], ["Ga", 0.8336, 0.501, 0.5605], ["Ga", 0.0, 0.8341, 0.5606], ["Ga", 0.9996, 0.333, 0.5605], ["N", 0.0, 0.5, 0.5459], ["N", 0.1667, 0.8333, 0.5459], ["N", 0.0, 0.0, 0.5459], ["N", 0.1667, 0.3333, 0.5459], ["N", 0.3333, 0.6667, 0.5459], ["N", 0.3333, 0.1667, 0.5459], ["N", 0.5, 0.5, 0.5459], ["N", 0.6667, 0.8333, 0.5459], ["N", 0.5, 0.0, 0.5459], ["N", 0.6667, 0.3333, 0.5459], ["N", 0.8333, 0.6667, 0.5459], ["N", 0.8333, 0.1667, 0.5459], ["Ga", 0.0, 0.5, 0.5028], ["Ga", 0.1667, 0.8333, 0.5028], ["Ga", 0.0, 0.0, 0.5028], ["Ga", 0.1667, 0.3333, 0.5028], ["Ga", 0.3333, 0.6667, 0.5028], ["Ga", 0.3333, 0.1667, 0.5028], ["Ga", 0.5, 0.5, 0.5028], ["Ga", 0.6667, 0.8333, 0.5028], ["Ga", 0.5, 0.0, 0.5028], ["Ga", 0.6667, 0.3333, 0.5028], ["Ga", 0.8333, 0.6667, 0.5028], ["Ga", 0.8333, 0.1667, 0.5028], ["N", 0.1667, 0.6667, 0.4888], ["N", 0.3333, 1.0, 0.4888], ["N", 0.1667, 0.1667, 0.4888], ["N", 0.3333, 0.5, 0.4888], ["N", 0.5, 0.8333, 0.4888], ["N", 0.5, 0.3333, 0.4888], ["N", 0.6667, 0.6667, 0.4888], ["N", 0.8333, 1.0, 0.4888], ["N", 0.6667, 0.1667, 0.4888], ["N", 0.8333, 0.5, 0.4888], ["N", 0.0, 0.8333, 0.4888], ["N", 1.0, 0.3333, 0.4888], ["Ga", 0.1667, 0.6667, 0.4457], ["Ga", 0.3333, 1.0, 0.4457], ["Ga", 0.1667, 0.1667, 0.4457], ["Ga", 0.3333, 0.5, 0.4457], ["Ga", 0.5, 0.8333, 0.4457], ["Ga", 0.5, 0.3333, 0.4457], ["Ga", 0.6667, 0.6667, 0.4457], ["Ga", 0.8333, 1.0, 0.4457], ["Ga", 0.6667, 0.1667, 0.4457], ["Ga", 0.8333, 0.5, 0.4457], ["Ga", 0.0, 0.8333, 0.4457], ["Ga", 1.0, 0.3333, 0.4457], ["N", 0.0, 0.5, 0.4316], ["N", 0.1667, 0.8333, 0.4316], ["N", 0.0, 0.0, 0.4316], ["N", 0.1667, 0.3333, 0.4316], ["N", 0.3333, 0.6667, 0.4316], ["N", 0.3333, 0.1667, 0.4316], ["N", 0.5, 0.5, 0.4316], ["N", 0.6667, 0.8333, 0.4316], ["N", 0.5, 0.0, 0.4316], ["N", 0.6667, 0.3333, 0.4316], ["N", 0.8333, 0.6667, 0.4316], ["N", 0.8333, 0.1667, 0.4316], ["Ga", 0.0, 0.5, 0.3886], ["Ga", 0.1667, 0.8333, 0.3886], ["Ga", 0.0, 0.0, 0.3886], ["Ga", 0.1667, 0.3333, 0.3886], ["Ga", 0.3333, 0.6667, 0.3886], ["Ga", 0.3333, 0.1667, 0.3886], ["Ga", 0.5, 0.5, 0.3886], ["Ga", 0.6667, 0.8333, 0.3886], ["Ga", 0.5, 0.0, 0.3886], ["Ga", 0.6667, 0.3333, 0.3886], ["Ga", 0.8333, 0.6667, 0.3886], ["Ga", 0.8333, 0.1667, 0.3886], ["N", 0.1667, 0.6667, 0.3745], ["N", 0.3333, 1.0, 0.3745], ["N", 0.1667, 0.1667, 0.3745], ["N", 0.3333, 0.5, 0.3745], ["N", 0.5, 0.8333, 0.3745], ["N", 0.5, 0.3333, 0.3745], ["N", 0.6667, 0.6667, 0.3745], ["N", 0.8333, 1.0, 0.3745], ["N", 0.6667, 0.1667, 0.3745], ["N", 0.8333, 0.5, 0.3745], ["N", 0.0, 0.8333, 0.3745], ["N", 1.0, 0.3333, 0.3745], ["H", 0.3333, 1.0, 0.3521], ["H", 0.1667, 0.1667, 0.3521], ["H", 0.3333, 0.5, 0.3521], ["H", 0.5, 0.8333, 0.3521], ["H", 0.6667, 0.6667, 0.3521], ["H", 0.6667, 0.1667, 0.3521], ["H", 0.8333, 0.5, 0.3521], ["H", 0.0, 0.8333, 0.3521], ["H", 1.0, 0.3333, 0.3521], ["Ga", 0.9972, 0.4981, 0.0009], ["Ga", 0.166, 0.8316, 0.9989], ["Ga", 0.9958, 0.9973, 0.9988], ["Ga", 0.1629, 0.3273, 0.9989], ["Ga", 0.3328, 0.668, 0.9998], ["Ga", 0.3227, 0.1578, 0.9999], ["Ga", 0.5042, 0.4988, 0.0008], ["Ga", 0.6644, 0.8292, 0.0005], ["Ga", 0.4985, 0.0049, 0.9993], ["Ga", 0.667, 0.3337, 0.0006], ["Ga", 0.8355, 0.6683, 0.0021], ["Ga", 0.8293, 0.1629, 0.0008], ["N", 0.1647, 0.6638, 0.0141], ["N", 0.3297, 0.9969, 0.0145], ["N", 0.1606, 0.1631, 0.0143], ["N", 0.3326, 0.4976, 0.0126], ["N", 0.5001, 0.8361, 0.0133], ["N", 0.4952, 0.3267, 0.0132], ["N", 0.6668, 0.6656, 0.0153], ["N", 0.8307, 0.9978, 0.014], ["N", 0.6663, 0.167, 0.0145], ["N", 0.8317, 0.4993, 0.0151], ["N", 0.0027, 0.8366, 0.0141], ["N", 0.9982, 0.3303, 0.0134], ["Ga", 0.1666, 0.6668, 0.0569], ["Ga", 0.3327, 0.9994, 0.057], ["Ga", 0.1657, 0.1661, 0.0569], ["Ga", 0.3329, 0.4996, 0.0564], ["Ga", 0.5002, 0.8342, 0.0566], ["Ga", 0.4991, 0.332, 0.0567], ["Ga", 0.6668, 0.6668, 0.0577], ["Ga", 0.8335, 0.9997, 0.057], ["Ga", 0.6663, 0.1664, 0.0572], ["Ga", 0.8331, 0.4998, 0.0576], ["Ga", 0.0014, 0.8348, 0.0569], ["Ga", 0.0002, 0.3329, 0.0568], ["N", 0.0, 0.5, 0.0712], ["N", 0.1667, 0.8333, 0.0712], ["N", 0.0, 0.0, 0.0712], ["N", 0.1667, 0.3333, 0.0712], ["N", 0.3333, 0.6667, 0.0712], ["N", 0.3333, 0.1667, 0.0712], ["N", 0.5, 0.5, 0.0712], ["N", 0.6667, 0.8333, 0.0712], ["N", 0.5, 0.0, 0.0712], ["N", 0.6667, 0.3333, 0.0712], ["N", 0.8333, 0.6667, 0.0712], ["N", 0.8333, 0.1667, 0.0712], ["Ga", 0.0, 0.5, 0.1142], ["Ga", 0.1667, 0.8333, 0.1142], ["Ga", 0.0, 0.0, 0.1142], ["Ga", 0.1667, 0.3333, 0.1142], ["Ga", 0.3333, 0.6667, 0.1142], ["Ga", 0.3333, 0.1667, 0.1142], ["Ga", 0.5, 0.5, 0.1142], ["Ga", 0.6667, 0.8333, 0.1142], ["Ga", 0.5, 0.0, 0.1142], ["Ga", 0.6667, 0.3333, 0.1142], ["Ga", 0.8333, 0.6667, 0.1142], ["Ga", 0.8333, 0.1667, 0.1142], ["N", 0.1667, 0.6667, 0.1283], ["N", 0.3333, 1.0, 0.1283], ["N", 0.1667, 0.1667, 0.1283], ["N", 0.3333, 0.5, 0.1283], ["N", 0.5, 0.8333, 0.1283], ["N", 0.5, 0.3333, 0.1283], ["N", 0.6667, 0.6667, 0.1283], ["N", 0.8333, 1.0, 0.1283], ["N", 0.6667, 0.1667, 0.1283], ["N", 0.8333, 0.5, 0.1283], ["N", 0.0, 0.8333, 0.1283], ["N", 1.0, 0.3333, 0.1283], ["Ga", 0.1667, 0.6667, 0.1714], ["Ga", 0.3333, 1.0, 0.1714], ["Ga", 0.1667, 0.1667, 0.1714], ["Ga", 0.3333, 0.5, 0.1714], ["Ga", 0.5, 0.8333, 0.1714], ["Ga", 0.5, 0.3333, 0.1714], ["Ga", 0.6667, 0.6667, 0.1714], ["Ga", 0.8333, 1.0, 0.1714], ["Ga", 0.6667, 0.1667, 0.1714], ["Ga", 0.8333, 0.5, 0.1714], ["Ga", 0.0, 0.8333, 0.1714], ["Ga", 1.0, 0.3333, 0.1714], ["N", 0.0, 0.5, 0.1854], ["N", 0.1667, 0.8333, 0.1854], ["N", 0.0, 0.0, 0.1854], ["N", 0.1667, 0.3333, 0.1854], ["N", 0.3333, 0.6667, 0.1854], ["N", 0.3333, 0.1667, 0.1854], ["N", 0.5, 0.5, 0.1854], ["N", 0.6667, 0.8333, 0.1854], ["N", 0.5, 0.0, 0.1854], ["N", 0.6667, 0.3333, 0.1854], ["N", 0.8333, 0.6667, 0.1854], ["N", 0.8333, 0.1667, 0.1854], ["Ga", 0.0, 0.5, 0.2285], ["Ga", 0.1667, 0.8333, 0.2285], ["Ga", 0.0, 0.0, 0.2285], ["Ga", 0.1667, 0.3333, 0.2285], ["Ga", 0.3333, 0.6667, 0.2285], ["Ga", 0.3333, 0.1667, 0.2285], ["Ga", 0.5, 0.5, 0.2285], ["Ga", 0.6667, 0.8333, 0.2285], ["Ga", 0.5, 0.0, 0.2285], ["Ga", 0.6667, 0.3333, 0.2285], ["Ga", 0.8333, 0.6667, 0.2285], ["Ga", 0.8333, 0.1667, 0.2285], ["N", 0.1667, 0.6667, 0.2426], ["N", 0.3333, 1.0, 0.2426], ["N", 0.1667, 0.1667, 0.2426], ["N", 0.3333, 0.5, 0.2426], ["N", 0.5, 0.8333, 0.2426], ["N", 0.5, 0.3333, 0.2426], ["N", 0.6667, 0.6667, 0.2426], ["N", 0.8333, 1.0, 0.2426], ["N", 0.6667, 0.1667, 0.2426], ["N", 0.8333, 0.5, 0.2426], ["N", 0.0, 0.8333, 0.2426], ["N", 1.0, 0.3333, 0.2426], ["H", 0.3333, 1.0, 0.265], ["H", 0.1667, 0.1667, 0.265], ["H", 0.3333, 0.5, 0.265], ["H", 0.5, 0.8333, 0.265], ["H", 0.6667, 0.6667, 0.265], ["H", 0.6667, 0.1667, 0.265], ["H", 0.8333, 0.5, 0.265], ["H", 0.0, 0.8333, 0.265], ["H", 1.0, 0.3333, 0.265], ["O", 0.1754, 0.8492, 0.6594], ["Hf", 0.6851, 0.6804, 0.6807], ["O", 0.535, 0.6062, 0.9049], ["O", 0.124, 0.0207, 0.8941], ["O", 0.6666, 0.6382, 0.7795], ["O", 0.5397, 0.7927, 0.7904], ["O", 0.2802, 0.3019, 0.7058], ["O", 0.2506, 0.0173, 0.7133], ["O", 0.6969, 0.9999, 0.7299], ["O", 0.168, 0.8111, 0.9589], ["O", 0.4127, 0.994, 0.7675], ["O", 0.792, 0.8336, 0.9069], ["O", 0.3911, 0.5561, 0.7524], ["Dy", 0.9927, 0.6534, 0.9318], ["O", 0.3537, 0.2966, 0.7977], ["Hf", 0.6275, 0.7857, 0.8748], ["O", 0.0022, 0.4575, 0.7819], ["O", 0.1345, 0.5243, 0.7235], ["Dy", 0.2591, 0.1744, 0.7469], ["O", 0.6933, 0.2514, 0.8447], ["O", 0.5561, 0.8868, 0.8483], ["Hf", 0.146, 0.1459, 0.9313], ["O", 0.7845, 0.5778, 0.9085], ["O", 0.5901, 0.5245, 0.7124], ["Dy", 0.504, 0.3218, 0.6899], ["Hf", 0.1615, 0.2558, 0.8122], ["Dy", 0.0137, 0.8783, 0.6938], ["O", 0.9286, 0.192, 0.8261], ["O", 0.9834, 0.4876, 0.6583], ["O", 0.9431, 0.4782, 0.8381], ["O", 0.8565, 0.7022, 0.6597], ["Dy", 0.7631, 0.4335, 0.8728], ["Dy", 0.5021, 0.2321, 0.819], ["O", 0.1144, 0.2629, 0.7657], ["Dy", 0.9605, 0.856, 0.7927], ["O", 0.8085, 0.7918, 0.7143], ["O", 0.1434, 0.9511, 0.7661], ["Hf", 0.9787, 0.5509, 0.7442], ["O", 0.3904, 0.0262, 0.8398], ["Dy", 0.363, 0.5272, 0.6927], ["O", 0.8126, 0.1538, 0.9587], ["Hf", 0.3969, 0.4267, 0.875], ["O", 0.8008, 0.4171, 0.7261], ["Dy", 0.3442, 0.5001, 0.9382], ["O", 0.0582, 0.7236, 0.7188], ["O", 0.9521, 0.2402, 0.7073], ["Hf", 0.8265, 0.2924, 0.8085], ["Dy", 0.4766, 0.1999, 0.9325], ["O", 0.3469, 0.305, 0.9129], ["Hf", 0.9011, 0.1101, 0.7434], ["O", 0.2125, 0.2925, 0.855], ["Dy", 0.2031, 0.9043, 0.8668], ["O", 0.0398, 0.0651, 0.7208], ["O", 0.6264, 0.0844, 0.8028], ["Dy", 0.6138, 0.1501, 0.7505], ["O", 0.6299, 0.9408, 0.9049], ["O", 0.7976, 0.1383, 0.6574], ["O", 0.9823, 0.0108, 0.9578], ["O", 0.9431, 0.452, 0.9025], ["Dy", 0.1576, 0.6593, 0.6809], ["O", 0.1684, 0.7341, 0.8984], ["O", 0.5062, 0.5076, 0.6591], ["O", 0.682, 0.3384, 0.7877], ["Hf", 0.087, 0.2024, 0.6853], ["Dy", 0.5696, 0.0651, 0.8732], ["O", 0.8386, 0.9443, 0.7724], ["Dy", 0.4732, 0.5743, 0.8025], ["O", 0.3574, 0.1592, 0.6576], ["O", 0.2283, 0.7158, 0.8376], ["O", 0.344, 0.6749, 0.9592], ["O", 0.2097, 0.708, 0.7742], ["Dy", 0.3494, 0.8476, 0.9335], ["O", 0.2376, 0.4745, 0.8065], ["Hf", 0.0616, 0.6388, 0.8104], ["O", 0.2858, 0.1339, 0.9597], ["Dy", 0.6322, 0.7714, 0.7462], ["O", 0.5033, 0.6085, 0.8495], ["O", 0.1802, 0.3593, 0.6575], ["O", 0.6841, 0.8224, 0.9601], ["O", 0.0257, 0.0335, 0.6593], ["Hf", 0.1962, 0.4771, 0.7634], ["Dy", 0.6629, 0.4752, 0.7538], ["Hf", 0.8008, 0.988, 0.9327], ["O", 0.7963, 0.8812, 0.8484], ["O", 0.5303, 0.5124, 0.9603], ["Dy", 0.9917, 0.0648, 0.8653], ["O", 0.076, 0.0523, 0.8208], ["Dy", 0.815, 0.3144, 0.6822], ["O", 0.9288, 0.647, 0.7756], ["Hf", 0.2466, 0.869, 0.7439], ["O", 0.5655, 0.1367, 0.6992], ["O", 0.968, 0.1417, 0.9093], ["Hf", 0.3671, 0.0028, 0.6797], ["Hf", 0.6958, 0.6577, 0.9347], ["O", 0.6732, 0.2513, 0.9049], ["O", 0.9712, 0.4816, 0.9604], ["O", 0.1685, 0.3145, 0.9579], ["Dy", 0.6219, 0.9483, 0.6832], ["O", 0.6698, 0.3562, 0.6578], ["O", 0.4837, 0.0286, 0.9596], ["Hf", 0.8249, 0.3181, 0.9367], ["O", 0.5429, 0.7334, 0.7017], ["O", 0.4897, 0.2695, 0.7405], ["Dy", 0.4111, 0.8756, 0.8083], ["O", 0.2726, 0.5054, 0.8941], ["O", 0.8495, 0.6797, 0.9622], ["Dy", 0.13, 0.5472, 0.8731], ["O", 0.0278, 0.7787, 0.831], ["O", 0.831, 0.2081, 0.7682], ["O", 0.6869, 0.8317, 0.6546], ["O", 0.5339, 0.3699, 0.858], ["O", 0.3229, 0.6489, 0.6588], ["O", 0.4775, 0.9567, 0.6521], ["Dy", 0.7339, 0.9705, 0.8113], ["O", 0.6756, 0.3294, 0.9597], ["O", 0.391, 0.0179, 0.9011], ["O", 0.3447, 0.8427, 0.7076]]}, "definitions": "The barrier for holes is the channel's valence edge less the insulator's, and that for electrons is the insulator's conduction edge less the channel's. By our own rule, the glass's valence edge passes over one filled level for every 20 anions, which in oxides usually puts it 0.2 to 0.7 eV under the highest, and with nitrogen can put it further. Its conduction edge passes over up to as many empty levels that are spread over fewer than ten atoms.", "run_times": ["r²SCAN and HSE06 on the channel's crystal in our DFT code (4 atoms): 11 s on 16 vCPUs (Intel Xeon).", "melt, quench and vibrations of the glass with PET-MAD, 6 runs (100 atoms): 856 to 1,541 s each on 4 vCPUs (AMD EPYC, Intel Xeon).", "r²SCAN relaxation of the glass in our DFT code, 6 runs (100 atoms): 119 to 404 s each on 16 vCPUs (AMD EPYC, Intel Xeon).", "levels of the glass in our DFT code, once with HSE06 and twice with dielectric-dependent PBE0, 6 runs (100 atoms): 365 to 754 s each on 16 vCPUs (AMD EPYC).", "melt and quench of the insulator on the channel with PET-MAD, 10 runs (285 atoms): 618 to 1,987 s each on 16 vCPUs (AMD EPYC, Intel Xeon).", "r²SCAN relaxation of the stack in our DFT code, 10 runs (375 atoms): 428 to 2,221 s each on 16 vCPUs (Intel Xeon)."]}